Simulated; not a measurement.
{"formula": "C4H5EuN2O7S", "space_group": "P2_1/c", "property": "Mössbauer parameters", "of": {"nucleus": "151Eu"}, "method": {"name": "r²SCAN+rVV10", "program": "dft", "known_error": "In our tests its isomer shifts missed 26 measured ones by 1.3 mm/s on average, of a range of 14."}, "notes": ["The parameters are for atoms at rest. Velocities are for the γ ray of 21.54 keV. The coupling is eQVzz, for the ground level's tabulated quadrupole moment Q of +903 mb (Stone, IAEA, INDC(NDS)-0833, 2021).", "The isomer shift is against EuF₃, from the density at the nucleus by a straight line that is fitted to the measured shifts of 26 sites. It spreads the shifts of Eu(II) about half as widely again as they are measured. For Eu(III) it has held only in oxides and a fluoride. Beside Cl and Br, r²SCAN left that ion partly divalent, and its shift 4 mm/s too low. We haven't compared this nucleus's calculated couplings with measured ones.", "Spin–orbit coupling is left out, which can move the gradients at and beside Eu. In our tests it moved some heavy elements' by next to nothing, and Bi's in Bi₂Se₃ by over half.", "The gradients are those of the magnetic state, whose order, uneven filling of the orbitals or slight distortion can give a site a gradient or an asymmetry that the structure's symmetry forbids.", "In a metal, Eu that is really trivalent or of intermediate valence can come out too nearly divalent, with a shift that is several mm/s too low.", "The line was fitted to shifts from −13.6 to +0.8 mm/s, so one outside that range may be further off.", "The remaining notes are on the crystal's structure and ground state.", "r²SCAN can make the volume of a compound of divalent Eu 5% too small. It also binds trivalent Eu too weakly, by about 0.6 eV for each Eu atom beyond its usual error, in our test against measurement."], "caution": "The crystal's structure or ground state is in some doubt; see the notes after the results.", "values": {"sites": {"Eu": {"isomer_shift_mm_per_s": 0.9, "quadrupole_coupling_mm_per_s": null}}}, "structure": {"cell": {"a": 11.147, "b": 6.498, "c": 12.144, "beta": 107.96}, "sites": [["Eu", "4e", 0.1623, 0.1359, 0.1064], ["C", "4e", 0.2798, 0.2223, 0.8924], ["C", "4e", 0.3937, 0.2318, 0.9932], ["C", "4e", 0.4813, 0.7382, -0.0032], ["C", "4e", 0.4954, 0.2232, 0.1754], ["O", "4e", 0.0434, 0.0154, 0.2282], ["O", "4e", 0.0531, 0.6799, 0.5077], ["O", "4e", 0.1304, 0.0062, 0.6003], ["O", "4e", 0.1808, 0.1571, 0.912], ["O", "4e", 0.2005, 0.6174, 0.9419], ["O", "4e", 0.2632, 0.7029, 0.6274], ["O", "4e", 0.2869, 0.222, 0.2955], ["N", "4e", 0.3811, 0.2083, 0.1015], ["N", "4e", 0.4192, 0.7456, 0.8813], ["H", "4e", 0.0347, 0.0622, 0.8059], ["H", "4e", 0.0823, 0.5305, 0.8077], ["H", "4e", 0.325, 0.7257, 0.8455], ["H", "4e", 0.4308, 0.7166, 0.0585], ["H", "4e", 0.4799, 0.7137, 0.2321], ["S", "4e", 0.1632, 0.6748, 0.0427]], "relaxed_in": "r²SCAN+rVV10", "starting_structure": "a measured one from the Crystallography Open Database"}, "ground_state": {"method": "r²SCAN+rVV10", "program": "dft", "energy_above_hull_meV_per_atom": 100, "magnetic_order": "ferromagnetic", "kind_of_order_is_decided_in_this_method": false}, "notes_on_the_results": {"notes": ["At Eu the calculation gives a quadrupole coupling eQVzz of +8.92 mm/s, from Vzz = +7.10 towards a neighbouring O and η = 0.58, with Vzz in 10²¹ V/m².", "No quadrupole coupling is given as a value, since the f shell isn't half full, and this calculation can't be relied on for which of its orbitals are filled.", "No hyperfine field is given, since in our tests at Eu and Gd its contact part was 3 to 8 times the whole measured field.", "The remaining notes are on the crystal's structure and ground state.", "Its Eu has a moment of about 6 μB, which marks it as trivalent, or nearly so. The real trivalent ion has no moment in its ground state, since its orbital moment, which is left out here, cancels its spin. r²SCAN+rVV10 also puts its one empty majority-spin 4f level at or just above the Fermi level, which closes any real gap or makes it far too narrow.", "The magnetic order is undecided, since the lowest states are too close to rank with confidence.", "The ground state's Fermi level lies about 0.2 eV below a gap of about 3.7 eV, with 4 holes between them for every 80 atoms. A functional without exact exchange, or a high symmetry, can spread out a carrier that the real crystal traps. r²SCAN puts europium's filled 4f states too high, which often closes a gap, and then makes its magnetic order unreliable. In that functional the crystal's electrons nearly fill whole bands, so the real one may well be a semiconductor.", "r²SCAN+rVV10 can choose the wrong magnetic order in a metal."]}, "run_times": {"this_property": ["r²SCAN+rVV10 single point with electric field gradients, 2 runs (80 atoms, spin-polarised): 5.3 min (72 k-points) and 9.2 min (140 k-points) on 16 vCPUs (AMD EPYC)."]}}